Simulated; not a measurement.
{"formula": "HgZn(SeCN)4", "space_group": "I-4", "property": "orbital make-up of the electronic states", "method": {"name": "r²SCAN, with Löwdin's projections of the states", "program": "our DFT code", "known_error": "In our tests on 61 crystals, our DFT code and VASP agreed within 0.05 eV on a centre and 1 point on a share nine times in ten, but another choice of orbitals often changes a share by 10 to 60% of itself, and typically moves a centre by 0.1 eV, or by 0.3 for an early metal's d and 0.7 for a metal's p."}, "notes": ["Our DFT code projects the states on free atoms' orbitals, made orthogonal by Löwdin's method, and our own script averages over energy, so counts and shares are approximate.", "A shell's centre is the mean energy of the middle 80% of its filled states, over all its element's atoms, and its marks are the means around their 10% and 90% points. Its count includes its share of the bonds, so a formally empty shell has one too.", "What a shell has below the lowest energy that is counted, as in the 2s bands of N, O and F, is left out, so its count can be short.", "In our tests against measurement (in arXiv:1505.05245 and arXiv:2007.11150), r²SCAN put the d states of Zn and Cd 1.6 to 3.2 eV too high.", "Energies are from the valence-band top, and states are counted down to −12 eV, or −17 for Hg 5d and Zn 3d. A shell may have gaps between its marks, so its centre is a mean and needn't be a level. Weight in a distant band can pull a mark far out, and the centre too.", "The shares of the highest filled and the lowest empty state are means over any states that are degenerate with them. Those within 0.3 eV can differ, since a flatter band nearby can outweigh that state.", "These states are calculated without spin–orbit coupling, which would split Hg 5d and Se 4p.", "The remaining notes are on the crystal's structure and ground state.", "The gap in r²SCAN is typically 20 to 30% too narrow, by our tests."], "caution": "Some of these results are doubtful; see the notes after them.", "structure": {"cell": {"a": 11.3, "c": 4.882}, "sites": [["Hg", "2a", 0, 0, 0], ["Zn", "2c", 0, 0.5, 0.25], ["C", "8g", 0.0693, 0.2839, 0.8912], ["N", "8g", 0.0414, 0.3653, 0.0213], ["Se", "8g", 0.1152, 0.1601, 0.6865]], "relaxed_in": "r²SCAN", "starting_structure": "a measured one from the Crystallography Open Database"}, "values": {"filled_shells": {"Hg 5d": {"electrons_per_atom": 10.0, "centre_eV": -5.87, "lower_mark_eV": -6.4, "upper_mark_eV": -4.7}, "Zn 3d": {"electrons_per_atom": 9.9, "centre_eV": -5.5, "lower_mark_eV": -7.7, "upper_mark_eV": -3.4}, "C 2p": {"electrons_per_atom": 2.1, "centre_eV": -4.1, "lower_mark_eV": -5.8, "upper_mark_eV": -3.3}, "N 2p": {"electrons_per_atom": 3.8, "centre_eV": -4.26, "lower_mark_eV": -7.8, "upper_mark_eV": -0.8}, "Se 4p": {"electrons_per_atom": 4.2, "centre_eV": -1.89, "lower_mark_eV": -6.0, "upper_mark_eV": -0.2}}, "shares_within_0.3_eV_of_the_valence_band_top_percent": {"Se 4p": 79, "N 2p": 16, "Hg 5d": 3, "C 2p": 1, "the rest": 2}, "shares_within_0.3_eV_of_the_conduction_band_bottom_percent": {"Se 4p": 28, "N 2p": 11, "C 2p": 8, "the rest": 52}, "shares_of_the_highest_filled_state_percent": {"Se 4p": 78, "N 2p": 16, "Hg 5d": 4, "the rest": 1}, "shares_of_the_lowest_empty_state_percent": {"Se 4p": 29, "N 2p": 8, "C 2p": 5, "the rest": 57}}, "ground_state": {"method": "r²SCAN", "program": "our DFT code", "energy_above_hull_meV_per_atom": 345, "magnetic_order": "none"}, "notes_on_the_results": {"notes": ["The rest of the states lies in shells that aren't named, such as most elements' outer s, or in no orbital, as between the atoms. At the conduction-band bottom it is so large that the named shells are a poor description. Most metals' empty p shells aren't projected on, so their neighbours' counts and shares take in part of that weight."]}, "run_times": {"this_property": ["Our DFT code, r²SCAN single point with density of states (14 atoms, 6×6×6 k-mesh, 13×13×13 k-mesh for the density of states): 94 s on 16 vCPUs (AMD EPYC)."]}}